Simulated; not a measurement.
{"formula": "SrNi2Sn", "space_group": "Pmma", "property": "orbital make-up of the electronic states", "method": {"name": "r²SCAN, with Löwdin's projections of the states", "program": "our DFT code", "known_error": "In our tests on 61 crystals, our DFT code and VASP agreed within 0.05 eV on a centre and 1 point on a share nine times in ten, but another choice of orbitals often changes a share by 10 to 60% of itself, and typically moves a centre by 0.1 eV, or by 0.3 for an early metal's d and 0.7 for a metal's p."}, "notes": ["Our DFT code projects the states on free atoms' orbitals, made orthogonal by Löwdin's method, and our own script averages over energy, so counts and shares are approximate.", "A shell's centre is the mean energy of the middle 80% of its filled states, over all its element's atoms, and its marks are the means around their 10% and 90% points. Its count includes its share of the bonds, so a formally empty shell has one too.", "Energies are from the Fermi level, and states are counted down to −12 eV, or −17 for Sn 5s and Sn 5p. A shell may have gaps between its marks, so its centre is a mean and needn't be a level. Weight in a distant band can pull a mark far out, and the centre too.", "Densities of states are of both spins, and are converged to about 5%, except beside narrow peaks and in dips. Those at the Fermi level are averaged over about 0.1 eV, so beside a steep edge they take in its tail.", "The rest of the states lies in shells that aren't named, such as most elements' outer s, or in no orbital, as between the atoms. Most metals' empty p shells aren't projected on, so their neighbours' counts and shares take in part of that weight.", "The empty d shell of Sr is projected on for the shares, and not for the counts.", "The d shell of Sr is wide enough to take in part of the neighbours' states, so its weight at the Fermi level can be too high.", "These states are calculated without spin–orbit coupling, which would split Sn 5p."], "caution": "The crystal's structure or ground state is in some doubt; see the notes after the results.", "structure": {"cell": {"a": 5.401, "b": 4.033, "c": 7.449}, "sites": [["Sr", "2e", 0.25, 0, 0.3029], ["Ni", "2b", 0, 0.5, 0], ["Ni", "2e", 0.25, 0, 0.9152], ["Sn", "2f", 0.25, 0.5, 0.704]], "relaxed_in": "r²SCAN", "starting_structure": "a calculated one from the Alexandria database"}, "values": {"filled_shells": {"Ni 3d": {"electrons_per_atom": 8.9, "centre_eV": -1.64, "lower_mark_eV": -2.9, "upper_mark_eV": -0.6}, "Sn 5s": {"electrons_per_atom": 1.7, "centre_eV": -7.53, "lower_mark_eV": -8.8, "upper_mark_eV": -3.3}, "Sn 5p": {"electrons_per_atom": 3.4, "centre_eV": -2.54, "lower_mark_eV": -4.5, "upper_mark_eV": -0.5}}, "states_at_the_fermi_level_per_eV_per_atom": 0.78, "mean_states_per_eV_per_atom_in_ranges_from_the_fermi_level": {"−1.5 to 0 eV": 1.54, "−0.3 to 0 eV": 0.77, "0 to 0.3 eV": 0.7, "0 to 1.5 eV": 0.54}, "shares_at_the_fermi_level_percent": {"Ni 3d": 56, "Sn 5p": 22, "Sr 4d": 11, "Sn 5s": 1, "the rest": 9}, "states_at_the_fermi_level_per_eV_per_atom_of_its_element": {"Sr 4d": 0.34, "Ni 3d": 0.87, "Sn 5s": 0.047, "Sn 5p": 0.7}}, "ground_state": {"method": "r²SCAN", "program": "our DFT code", "energy_above_hull_meV_per_atom": 119, "magnetic_order": "none"}, "notes_on_the_results": {"notes": ["Within 1.5 eV of the Fermi level the density of states, per eV and atom and averaged over about 0.1 eV, is highest (2.84) at −0.85 eV. It stays above half of that from −1.28 to −0.58 eV. Within 1.5 eV of the Fermi level it is lowest (0.43) at +0.75 eV.", "The remaining notes are on the crystal's structure and ground state.", "Another structure of this formula, one built by analogy with a form of SrNi₂Ge, in space group P6_3/mmc, lies 43 meV per atom below the crystal."]}, "run_times": {"this_property": ["Our DFT code, r²SCAN single point with density of states, 2 runs (8 atoms, 315 k-points, 1,728-point k-mesh for the density of states): 41 to 51 s each on 16 vCPUs (Intel Xeon).", "Of these, the runs added for the analysis of the shells (methods run: r²SCAN) used 14 vCPU-minutes.", "Of these, the runs added for the analysis of the Fermi level (methods run: r²SCAN) used 11 vCPU-minutes.", "A calculation may also rest on runs that weren't added for it."]}}